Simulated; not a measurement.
{"material": "amorphous SiO₂/largely crystalline HfO₂ with an oxide layer of 75% Nd and 25% In", "family": "dipole layers between amorphous silica and largely crystalline hafnia", "design": {"dopant": "In", "codopant": "Nd", "share": 75}, "added_cations_1e14_per_cm2": {"In": 1.81, "Nd": 5.44}, "method": "Learned potentials made this structure. NEP89 quenched the two films, and PET-MAD relaxed them, and then, with every mass set to 25 u, melted the middle of the stack at 5000 K, held it at 3200 K for 4.5 ps, cooled it to 1400 K in 9 ps and then to 100 K, and relaxed it. r²SCAN in our DFT code at 500 eV (PAW, Γ point, dipole correction) then relaxed it for up to 12 steps, towards 0.12 eV/Å. Atoms tagged 0 stayed where the potentials put them, and those tagged 2 moved as one body. The undoped stacks' and crystalline oxides' values were calculated beforehand in our DFT code, with the same PAW files. A threshold shift is the vacuum step of a blank, which is the same stack with a layer of HfO₂, less this stack's. The learned potential is poor for open 4f shells, so it melted La in place of Nd, and only the DFT relaxation tells the two apart. There Nd is trivalent, with its 4f electrons held in the core, so their levels are left out of the gap.", "check_against_measurements": "This method missed its check: for six elements, differences between mean shifts were 0.32 V off, where 0.25 was allowed and predicting no change gives 0.44. That supports a large change's direction, and not its size. The other quantities are unchecked. No measured shift was compared for In. No measured shift was compared for Nd.", "limits": "There is no silicon channel, gate metal or fixed charge, and the layer was put at the interface by hand. The potentials have no explicit long-range electrostatics. PET-MAD's energies favour large dipoles more than r²SCAN's do, so it probably exaggerates differences between layers. The slab's free faces can set its gap. The melt's height is fixed by an assumed volume for each oxide, which the added thickness mostly repeats.", "note": "This is one small glass. Its step scatters from glass to glass by 0.6 to 1.2 V, depending on the layer, so only the mean of many is a prediction. A state's shares are as our DFT code divides it among the atoms, and another division would give other shares.", "caution": "Some of these results are doubtful; see the notes after them.", "zero_of_the_shifts": "The blank only adds HfO₂ to HfO₂, which should shift nothing, yet its vacuum step lies 0.26 ± 0.05 V from that of the stack with no layer, for an unknown cause. So the zero of these shifts is unsure by about that much, and those from the blank were mostly more negative than the measured ones.", "threshold_shift_of_all_cells_V": {"mean": -0.506, "standard_error": 0.07, "cells": 128, "mean_from_the_stack_with_no_layer": -0.242}, "r2SCAN": {"vacuum_step_hafnia_less_silica_eV": -0.766, "slab_gap_eV": 3.427, "highest_filled_state_shares": {"O": 0.95, "Si": 0.02, "Hf": 0.01, "Nd": 0.01, "In": 0.0}, "lowest_empty_state_shares": {"O": 0.51, "Si": 0.0, "Hf": 0.11, "Nd": 0.03, "In": 0.34}, "threshold_shift_V": -0.599, "largest_force_left_eV_per_angstrom": 0.042, "dopants": {"In": {"effective_coordination_number": 4.31, "oxygen_bond_angstrom": 2.128, "share_of_its_oxygens_on_Si": 0.22, "share_of_its_oxygens_on_Hf": 0.78}, "Nd": {"effective_coordination_number": 5.43, "oxygen_bond_angstrom": 2.42, "share_of_its_oxygens_on_Si": 0.5, "share_of_its_oxygens_on_Hf": 0.54}}, "Si_O_Si_bridges": 39, "oxygens_on_one_Si": 18, "O_O_bonds": 0}, "structure_from_the_learned_potentials": {"cell_angstrom": [10.5, 10.5, 29.0], "elements": "O O O O O Si Si O Si Si Si Si O O O O O O Si O O O Si O Si Si O Si Si O O O O O O Si O O O O Si O O O O Si Si Si O O O Si Si Si O O O O O O O Si O O O Si O O Si Si O O Hf O O O Hf Hf O O O O Hf O O Hf O O Hf O Hf O O O Hf O O O O O Hf Hf O O O O O O O Hf O O O O O O O Hf Hf Hf Hf O O O O O Hf O O Hf Hf O O Hf Hf O O Hf Hf O Hf Hf O O O Nd In O Nd O O Nd O O O Nd O O O Nd In O Nd O", "tags": "00011101110100101100001110110011101000110001010010101100001001111000111112211211212111211122221112222112222221121112112221112222221211211211122111111111111111111111", "positions_angstrom": [[0.65, 7.372, 8.52], [7.923, 1.244, 8.749], [8.606, 9.774, 5.736], [9.139, 3.664, 10.109], [1.607, 10.259, 11.382], [7.098, 7.264, 9.832], [7.054, 9.508, 6.179], [3.635, 7.866, 12.377], [8.055, 2.878, 9.114], [4.116, 7.546, 10.866], [3.577, 5.791, 7.111], [0.85, 10.141, 12.834], [9.646, 9.429, 8.044], [1.666, 3.479, 5.184], [5.608, 7.839, 10.222], [0.365, 2.667, 7.282], [7.717, 0.705, 14.784], [1.522, 5.858, 10.599], [6.63, 6.561, 6.914], [2.725, 1.775, 6.806], [2.504, 6.864, 6.512], [7.392, 6.573, 8.359], [6.675, 7.24, 14.886], [9.847, 0.103, 10.254], [9.05, 1.327, 15.556], [6.426, 0.661, 8.486], [5.63, 0.492, 9.885], [7.888, 4.456, 10.924], [10.016, 9.482, 6.476], [9.395, 3.806, 5.411], [6.809, 3.526, 10.042], [7.583, 6.053, 10.796], [2.474, 3.446, 13.086], [0.58, 0.2, 6.293], [6.894, 1.41, 12.063], [1.262, 1.297, 7.295], [8.175, 3.65, 7.724], [7.003, 2.709, 5.485], [7.855, 7.613, 13.776], [2.835, 8.026, 9.932], [0.353, 3.848, 6.135], [1.536, 0.612, 8.724], [5.041, 6.431, 7.203], [7.073, 7.879, 16.336], [3.737, 4.37, 6.365], [1.33, 7.365, 9.978], [5.783, 1.675, 5.794], [3.136, 2.977, 5.8], [8.268, 4.271, 12.47], [4.432, 2.27, 5.067], [2.01, 10.165, 13.976], [7.929, 3.869, 6.138], [2.922, 5.109, 10.11], [0.892, 0.77, 10.264], [6.676, 9.743, 7.752], [6.801, 7.912, 6.009], [5.627, 1.62, 7.429], [6.175, 0.134, 5.352], [0.066, 8.19, 10.597], [0.434, 5.36, 6.752], [0.163, 8.031, 6.059], [9.564, 9.138, 9.635], [8.087, 8.564, 10.069], [4.113, 5.916, 10.855], [6.136, 0.956, 18.024], [0.928, 6.899, 6.965], [2.892, 5.455, 8.542], [7.207, 5.324, 6.027], [5.51, 0.754, 11.504], [3.718, 3.146, 12.087], [3.213, 3.617, 10.571], [0.869, 2.243, 10.784], [0.814, 8.974, 15.583], [1.708, 0.042, 21.92], [10.453, 8.147, 23.93], [0.025, 6.663, 20.365], [5.937, 4.759, 16.709], [3.456, 1.459, 22.403], [4.589, 4.128, 18.276], [0.85, 4.451, 16.188], [6.957, 0.089, 23.875], [1.979, 6.148, 18.006], [10.454, 6.707, 22.407], [5.6, 6.429, 18.017], [8.011, 4.846, 16.807], [2.584, 4.232, 17.133], [5.204, 7.822, 22.116], [10.135, 4.658, 18.812], [4.623, 1.32, 16.732], [6.909, 1.27, 20.321], [5.205, 9.295, 23.505], [8.716, 5.293, 21.921], [3.455, 0.09, 23.876], [8.702, 7.819, 22.119], [3.98, 9.309, 13.894], [3.535, 1.346, 20.309], [3.614, 0.024, 18.138], [6.951, 8.148, 23.933], [5.205, 2.573, 22.113], [6.956, 5.338, 23.875], [5.205, 4.045, 23.504], [1.576, 5.378, 19.796], [0.731, 5.557, 13.318], [10.458, 5.338, 23.88], [3.455, 5.34, 23.878], [3.456, 8.149, 23.931], [8.716, 0.042, 21.921], [1.707, 5.292, 21.921], [10.457, 0.087, 23.878], [9.852, 5.51, 16.957], [10.151, 0.111, 15.691], [8.705, 2.57, 22.118], [3.462, 6.248, 20.232], [10.413, 0.91, 19.428], [6.953, 6.733, 20.227], [1.704, 7.82, 22.12], [5.638, 2.931, 15.944], [5.314, 5.282, 19.742], [3.454, 6.71, 22.405], [6.953, 6.709, 22.407], [1.705, 9.295, 23.506], [6.394, 5.632, 14.899], [1.235, 8.962, 17.564], [2.796, 2.22, 16.963], [5.21, 0.046, 21.92], [10.457, 2.898, 23.928], [8.706, 9.294, 23.505], [6.953, 2.899, 23.929], [1.708, 2.57, 22.116], [1.708, 4.044, 23.505], [7.053, 7.929, 18.318], [3.457, 2.898, 23.93], [7.066, 4.226, 19.564], [5.148, 0.262, 19.698], [6.954, 1.46, 22.405], [8.288, 9.612, 18.709], [2.71, 8.128, 15.311], [8.708, 4.044, 23.505], [8.595, 5.426, 19.825], [5.373, 9.905, 12.403], [8.266, 1.072, 18.832], [10.456, 1.457, 22.404], [5.206, 5.295, 21.919], [5.432, 8.877, 19.087], [0.027, 8.778, 13.388], [3.508, 8.018, 17.567], [1.984, 1.471, 18.895], [4.904, 4.0, 12.786], [10.394, 8.897, 19.395], [8.659, 1.78, 17.075], [9.292, 2.67, 14.665], [6.866, 3.028, 13.886], [4.599, 0.108, 15.247], [10.219, 7.232, 15.748], [4.18, 1.609, 11.86], [0.128, 3.22, 12.71], [2.019, 3.599, 19.118], [5.268, 7.903, 14.487], [3.879, 5.226, 15.947], [3.148, 5.716, 13.797], [9.752, 6.799, 13.678], [10.175, 0.738, 12.908], [8.093, 10.018, 12.948], [8.889, 6.956, 18.409]]}, "structure_after_r2SCAN": {"cell_angstrom": [10.5, 10.5, 29.0], "elements": "O O O O O Si Si O Si Si Si Si O O O O O O Si O O O Si O Si Si O Si Si O O O O O O Si O O O O Si O O O O Si Si Si O O O Si Si Si O O O O O O O Si O O O Si O O Si Si O O Hf O O O Hf Hf O O O O Hf O O Hf O O Hf O Hf O O O Hf O O O O O Hf Hf O O O O O O O Hf O O O O O O O Hf Hf Hf Hf O O O O O Hf O O Hf Hf O O Hf Hf O O Hf Hf O Hf Hf O O O Nd In O Nd O O Nd O O O Nd O O O Nd In O Nd O", "tags": "00011101110100101100001110110011101000110001010010101100001001111000111112211211212111211122221112222112222221121112112221112222221211211211122111111111111111111111", "positions_angstrom": [[0.65, 7.372, 8.52], [7.923, 1.244, 8.749], [8.606, 9.774, 5.736], [9.255, 3.689, 9.979], [1.811, 10.334, 11.311], [7.15, 7.252, 9.839], [7.054, 9.508, 6.179], [3.814, 7.898, 12.414], [8.1, 2.873, 9.109], [4.148, 7.52, 10.888], [3.577, 5.791, 7.111], [1.221, 10.286, 12.837], [9.646, 9.429, 8.044], [1.666, 3.479, 5.184], [5.629, 7.748, 10.202], [0.365, 2.667, 7.282], [8.199, 0.828, 14.664], [1.5, 5.742, 10.535], [6.63, 6.561, 6.914], [2.725, 1.775, 6.806], [2.504, 6.864, 6.512], [7.392, 6.573, 8.359], [7.129, 7.35, 14.738], [9.924, 0.059, 10.332], [9.518, 1.467, 15.449], [6.426, 0.661, 8.486], [5.677, 0.501, 9.895], [8.079, 4.476, 10.88], [10.016, 9.482, 6.476], [9.395, 3.806, 5.411], [6.922, 3.533, 10.105], [7.706, 6.058, 10.782], [2.76, 3.532, 13.025], [0.58, 0.2, 6.293], [7.174, 1.4, 11.99], [1.262, 1.297, 7.295], [8.175, 3.65, 7.724], [7.003, 2.709, 5.485], [8.26, 7.81, 13.608], [2.834, 7.956, 9.983], [0.353, 3.848, 6.135], [1.536, 0.612, 8.724], [5.041, 6.431, 7.203], [7.572, 8.018, 16.165], [3.737, 4.37, 6.365], [1.335, 7.283, 9.981], [5.783, 1.675, 5.794], [3.136, 2.977, 5.8], [8.592, 4.282, 12.384], [4.432, 2.27, 5.067], [2.431, 10.263, 13.918], [7.929, 3.869, 6.138], [2.952, 5.04, 10.106], [0.965, 0.81, 10.274], [6.676, 9.743, 7.752], [6.801, 7.912, 6.009], [5.627, 1.62, 7.429], [6.175, 0.134, 5.352], [0.093, 8.136, 10.623], [0.434, 5.36, 6.752], [0.163, 8.031, 6.059], [9.616, 9.116, 9.64], [8.123, 8.568, 10.056], [4.054, 5.893, 10.951], [6.662, 1.051, 17.895], [0.928, 6.899, 6.965], [2.892, 5.455, 8.542], [7.207, 5.324, 6.027], [5.758, 0.747, 11.512], [4.013, 3.182, 12.055], [3.427, 3.57, 10.524], [0.937, 2.307, 10.717], [1.29, 9.117, 15.608], [2.292, 0.104, 21.769], [11.036, 8.21, 23.779], [0.606, 6.767, 20.22], [6.49, 4.86, 16.555], [4.039, 1.521, 22.252], [5.154, 4.231, 18.135], [1.446, 4.6, 16.038], [7.54, 0.151, 23.724], [2.595, 6.228, 17.882], [11.037, 6.77, 22.255], [6.129, 6.532, 17.85], [8.563, 5.001, 16.763], [3.159, 4.321, 17.004], [5.788, 7.884, 21.965], [10.717, 4.774, 18.675], [5.173, 1.401, 16.598], [7.467, 1.332, 20.186], [5.788, 9.357, 23.354], [9.299, 5.356, 21.769], [4.038, 0.152, 23.725], [9.285, 7.882, 21.967], [4.382, 9.347, 13.882], [4.105, 1.422, 20.154], [4.144, 0.071, 17.996], [7.534, 8.21, 23.782], [5.788, 2.636, 21.962], [7.54, 5.4, 23.724], [5.788, 4.107, 23.352], [2.142, 5.466, 19.655], [1.085, 5.67, 13.268], [11.041, 5.401, 23.729], [4.038, 5.402, 23.727], [4.039, 8.212, 23.78], [9.299, 0.104, 21.769], [2.291, 5.354, 21.77], [11.04, 0.15, 23.727], [10.418, 5.623, 16.831], [10.658, 0.288, 15.637], [9.289, 2.633, 21.967], [4.039, 6.363, 20.091], [10.929, 1.007, 19.381], [7.519, 6.826, 20.063], [2.288, 7.882, 21.968], [6.2, 3.012, 15.819], [5.874, 5.387, 19.591], [4.037, 6.772, 22.254], [7.536, 6.771, 22.255], [2.289, 9.357, 23.354], [7.002, 5.726, 14.772], [1.699, 9.061, 17.586], [3.356, 2.306, 16.844], [5.793, 0.108, 21.769], [11.04, 2.96, 23.776], [9.289, 9.356, 23.354], [7.537, 2.961, 23.778], [2.291, 2.633, 21.965], [2.291, 4.106, 23.354], [7.604, 8.025, 18.142], [4.041, 2.96, 23.778], [7.622, 4.317, 19.459], [5.713, 0.333, 19.552], [7.538, 1.523, 22.253], [8.81, 9.71, 18.574], [3.18, 8.293, 15.365], [9.292, 4.106, 23.354], [9.147, 5.518, 19.67], [5.694, 9.868, 12.346], [8.838, 1.174, 18.726], [11.04, 1.52, 22.252], [5.79, 5.357, 21.768], [5.978, 8.949, 18.931], [0.373, 8.955, 13.365], [4.014, 8.129, 17.557], [2.53, 1.541, 18.772], [5.219, 4.029, 12.734], [10.829, 8.994, 19.366], [9.152, 1.915, 16.975], [9.69, 2.848, 14.59], [7.242, 3.01, 13.752], [5.12, 0.224, 15.089], [10.716, 7.372, 15.665], [4.462, 1.626, 11.944], [0.431, 3.371, 12.678], [2.569, 3.678, 18.995], [5.661, 7.904, 14.407], [4.428, 5.254, 15.761], [3.478, 5.729, 13.728], [10.165, 6.986, 13.607], [10.568, 0.912, 12.92], [8.548, 10.138, 12.826], [9.463, 7.096, 18.281]]}, "notes_on_the_results": {"known_limit": "Where our DFT code holds a lanthanide's 4f shell in the core, it uses pslibrary's PAW files with an added f projector. That projector was set by agreement with VASP, so a repeat in VASP isn't wholly independent. "}, "run_times": ["melt and quench of 2 cells with the learned potential PET-MAD, 64 runs (164 atoms): 2,383 to 6,488 s each on 4 vCPUs (AMD EPYC, Intel Xeon).", "r²SCAN relaxation in our DFT code, 128 runs (164 atoms): 178 to 1,226 s each on 16 vCPUs (AMD EPYC, Intel Xeon).", "HSE06 single point in our DFT code, 4 runs (164 atoms): 500 to 1,017 s each on 16 vCPUs (AMD EPYC, Intel Xeon)."]}